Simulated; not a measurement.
{"formula": "NaGdW2O8", "space_group": "I-4", "property": "effective masses", "method": {"name": "r²SCAN without spin–orbit coupling or phonons, as the bare bands' conductivity masses, averaged over each edge's carriers at 300 K", "program": "The DFT code and BoltzTraP2 26.3.1", "known_error": "We have no test on magnets or on bands as narrow as its holes', whose masses depend strongly on the functional, and whose real carriers often hop as small polarons."}, "notes": ["A carrier's mass is the harmonic mean over directions.", "The distance to the next band is the least at one k-point, among the states within 0.1 eV of the edge.", "A density-of-states mass is that of one band with both spins which would hold as many carriers.", "Spin–orbit coupling on its heavy atoms can change the masses markedly.", "The moments are held in their order, which a real crystal may have lost at 300 K. Another order, even of nearly the same energy, can halve or double a heavy mass.", "Coordinates of k are in the reciprocal axes of the conventional cell.", "The remaining notes are on the crystal's structure and ground state.", "In a wide-gap oxide of Ti, V, Nb, Ta, Mo or W, the gap in r²SCAN is typically 0 to 15% below the measured edge of absorption, by our tests.", "r²SCAN can choose the wrong magnetic order, or give one to a crystal that really has none."], "caution": "Some of these results are doubtful; see the notes after them.", "values": {"electron_mass_mₑ": 2.4, "electron_masses_by_direction_mₑ": {"in the ab plane": 1.7, "along c": 16}, "electron_density_of_states_mass_mₑ": 2.1, "effective_density_of_conduction_states_at_300_K_per_cm3": 7.9e+19, "conduction_bottom_at": "zone-boundary point k = (0, 0, 1)", "distance_to_the_next_conduction_band_of_its_spin_eV": 0.18, "distance_to_the_conduction_bottom_of_the_other_spin_eV": 0.06, "hole_mass_mₑ": 3.5, "hole_masses_by_direction_mₑ": {"in the ab plane": 2.5, "along c": 15}, "hole_density_of_states_mass_mₑ": 4.9, "effective_density_of_valence_states_at_300_K_per_cm3": 2.8e+20, "valence_top_at": "Γ", "distance_to_the_next_valence_band_of_its_spin_eV": 0.0, "distance_to_the_valence_top_of_the_other_spin_eV": 0.03}, "structure": {"cell": {"a": 5.238, "c": 11.292}, "sites": [["Na", "2a", 0, 0, 0], ["Gd", "2c", 0, 0.5, 0.25], ["W", "2b", 0, 0, 0.5], ["W", "2d", 0, 0.5, 0.75], ["O", "8g", 0.1482, 0.2405, 0.4109], ["O", "8g", 0.1612, 0.7412, 0.8335]], "relaxed_in": "r²SCAN", "starting_structure": "a calculated one, made by putting other elements into a structure from the Materials Project or the Crystallography Open Database and relaxing it with the learned potential PET-OMat"}, "ground_state": {"method": "r²SCAN", "program": "dft", "energy_above_hull_meV_per_atom": 0, "magnetic_order": "ferromagnetic", "kind_of_order_is_decided_in_this_method": false}, "notes_on_the_results": {"notes": ["Two bands of one spin meet at the valence top, to within 5 meV.", "The conduction bottom may be gadolinium's empty 4f level, as it chiefly was in 13 of the 29 crystals with Gd and a gap over 4 eV whose edges we analysed. The electrons' masses then depend strongly on where that level falls, and in one repeat a second code's was nearly three times as heavy.", "The remaining notes are on the crystal's structure and ground state.", "The magnetic order is undecided, since the lowest states are too close to rank with confidence."]}, "run_times": {"this_property": ["r²SCAN single point with band energies, 5 runs (12 atoms, 256 k-points, spin-polarised): from 11 s (bands at 67 k-points) to 1.9 min (bands at 320 k-points) on 16 vCPUs, summing to 3.7 min.", "BoltzTraP2, band interpolation and Boltzmann transport (12 atoms, 17 bands, 532 irreducible k-points): 24 s on 4 vCPUs (Intel Xeon).", "Together these used 61 vCPU-minutes."]}}